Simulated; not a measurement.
{"formula": "AuSbO4", "space_group": "C2/c", "property": "spin–orbit splittings at the band edges", "method": {"name": "r²SCAN with spin–orbit coupling", "program": "dft", "known_error": "In our tests on 11 semiconductors with no atom heavier than tellurium, r²SCAN's split-off energies were typically 5% under the measured ones (in Carrier and Wei, arXiv:cond-mat/0403409), while its gaps are usually too narrow, and its spin splittings have had only one test against measurement (Sakano et al., arXiv:1205.3005)."}, "notes": ["The bands, and so the gap, were made self-consistent with spin–orbit coupling, with no atom moved.", "The crystal has an inversion, which with time reversal keeps every level twofold, so no band's spins are split.", "Coordinates of k are in the reciprocal axes of the conventional cell.", "The remaining notes are on the crystal's structure and ground state.", "In our tests on compounds of Rh, Ir, Pd, Pt or Au with oxygen or a halogen, the gap in r²SCAN was typically 30 to 50% narrower than HSE06's, which may itself be too wide."], "caution": "The crystal's structure or ground state is in some doubt; see the notes after the results.", "structure": {"cell": {"a": 8.678, "b": 7.052, "c": 6.515, "beta": 93.8}, "sites": [["Au", "4c", 0.25, 0.25, 0], ["Sb", "4e", 0, 0.5138, 0.25], ["O", "8f", 0.0272, 0.3163, 0.0291], ["O", "8f", 0.2172, 0.4324, 0.7689]], "relaxed_in": "r²SCAN", "starting_structure": "a guess, made by putting other elements into another crystal's structure, and relaxing or resizing it with learned potentials"}, "values": {"r²SCAN_gap_without_the_coupling_eV": 2.43, "r²SCAN_gap_with_the_coupling_eV": 2.4, "valence_top_at": "zone-boundary point k = (1, 0, 0)", "conduction_bottom_at": "near k = (0.58, 0, −0.46)", "valence_spin_splitting_meV": 0, "valence_spin_splitting_coefficient_α_eV_Å": 0, "conduction_spin_splitting_meV": 0, "conduction_spin_splitting_coefficient_α_eV_Å": 0}, "ground_state": {"method": "r²SCAN", "program": "dft", "energy_above_hull_meV_per_atom": 88, "magnetic_order": "none"}, "notes_on_the_results": {"notes": ["Without the coupling, neither edge is a threefold level that lies clear of the other bands, so no split-off energy is given.", "The remaining notes are on the crystal's structure and ground state.", "Another structure of this formula, one from Alexandria in space group Cmmm, lies 45 meV per atom below the crystal."]}, "run_times": {"this_property": ["r²SCAN+SOC single point with band energies (12 atoms, 48 k-points, with a search for the band edges over many further k-points): 10 s on 16 vCPUs (Intel Xeon)."]}}